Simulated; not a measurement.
{"title": "The residual resistivity of PtSi (MnP type) with O between the sites, 3.0 for each 100 of all its sites", "composition, at.%": {"Si": 48.5, "Pt": 48.5, "O": 2.9}, "the perfect crystal": "PtSi (MnP type), Pnma (62)", "series": ["The residual resistivity of PtSi (MnP type) with O between the sites", "The residual resistivity of PtSi (MnP type) with defects, about 3 for each 100 of all the crystal's sites", "The residual resistivity of conductors with O between the sites, about 3 for each 100 of all the crystal's sites"], "method": "The Kubo–Greenwood formula, summed by our own script on the levels and velocities of plane-wave PAW DFT in VASP 6.6.1, in r²SCAN, PBEsol and LDA, all on structures that PBEsol relaxed at 520 eV on 2×2×2 k-points. Each method has one self-consistent run on each cell, on 8 other inequivalent k-points, at 400 eV, with a Gaussian smearing of 0.1 eV and the PBE PAW datasets O, Si and Pt. The runs have no spin, and no moments were tried. A periodic cell conducts perfectly by itself, so each one's conductivity, as a mean over directions, was summed with an added scattering rate η of 0.1 to 0.5 eV (a Lorentzian's half width), and fitted to 1/(ρ + aη) + cη. The result is the cells' mean ρ, and the extrapolation is our own. The atoms are at rest, so it leaves out phonons, as well as grain boundaries, surfaces, spin–orbit coupling and localisation beyond the cell.", "structures found by": "Three supercells of different shapes each had 100 Si and 100 Pt sites. In each, 6 O atoms were put at random, but at least 2.45 Å apart, on images of one place. That place is the lowest that the learned potential PET-MAD found for a lone one, by relaxing it from 8 holes and points between neighbours. Each cell was shaken and relaxed on PET-MAD, and PBEsol then relaxed its atoms and its cell. The disorder is frozen in, and wasn't annealed. We didn't calculate whether the crystal would hold so much, or would hold it in this form, so a real film may instead have other defects, clusters or a second phase.", "our tests": "We compared about 680 of our results with about 3 defects for each 100 sites, in PBEsol, with the dilute limit by another method and program, which they needn't match exactly. In hosts with ample carriers, about 530 defects with no spin gave a median of 0.99 times that limit, with four fifths between 0.78 and 1.22 times, and all between 0.3 and 2.5. Another 70 weak scatterers, whose limit is under 5 µΩ·cm, gave 0.8 to 2.3 times, and 34 that were run with spin 0.2 to 1.9. In semimetals and other hosts with few carriers, 46 gave 0.1 to 3.3 times. That leaves out the cases that we call unresolved and ten whose guests lay in another place, and no larger amount was compared. The functionals share these errors, so their spread is no bound on them.", "lab check": "This method narrowly passed its lab check on crystals. r²SCAN (or PBEsol, for three with moments) was off by a factor of 1.32 on average, where our limit for passing is 1.35, against the measured residual resistivities of 21 crystals with 2 to 26% of vacancies or solutes. It gave 0.6 to 1.3 times the measured value, but 3.5 times for one nitride whose perfect crystal is unstable. It put in the right order all ten pairs that differ only in amount, and whose measured values differ by over 20%. None had interstitials or exchanged atoms, and none was of NiAl, TiN, Ru, Mo, Rh or Ir.", "doubts": ["Some of these results are doubtful; see the notes after them."], "results": {"r²SCAN": {"the residual resistivity, in µΩ·cm": 112, "the same from each cell alone, µΩ·cm": [104, 125, 106], "the same from η of 0.2 to 0.6 eV, µΩ·cm": 119, "the same for the perfect crystal, which should give zero, µΩ·cm": 2.2, "states at the Fermi level, per eV and atom": 0.21, "the perfect crystal's states there": 0.27}, "PBEsol": {"the residual resistivity, in µΩ·cm": 112, "the same from each cell alone, µΩ·cm": [104, 123, 108], "the same from η of 0.2 to 0.6 eV, µΩ·cm": 119, "the same for the perfect crystal, which should give zero, µΩ·cm": 2.8, "states at the Fermi level, per eV and atom": 0.23, "the perfect crystal's states there": 0.29}, "LDA": {"the residual resistivity, in µΩ·cm": 112, "the same from each cell alone, µΩ·cm": [104, 124, 107], "the same from η of 0.2 to 0.6 eV, µΩ·cm": 119, "the same for the perfect crystal, which should give zero, µΩ·cm": 2.9, "states at the Fermi level, per eV and atom": 0.23, "the perfect crystal's states there": 0.28}}, "the methods' range, as % of their mean": 0, "the resistivity over the number of defects for each 100 of all the sites, µΩ·cm": {"r²SCAN": 37, "PBEsol": 37, "LDA": 37}, "each element's rough share of the states at the Fermi level within the atoms' spheres, in r²SCAN, %": {"Si": 21, "Pt": 78, "O": 1}, "the relaxed cells, in PBEsol": {"density, g/cm³": 12.2, "the perfect crystal's density, g/cm³": 12.4, "swelling over the perfect crystal with as many sites, % by volume (unsure by 0.5 points or more)": 2.3, "a guest's mean number of host atoms within 1.25 times its distance from the second nearest": {"Si": 2.0, "Pt": 0.3}, "the largest principal strain of any cell against the perfect crystal, at equal volumes, % (unsure by up to 2 points)": 1.3, "rms move of the atoms from their sites, Å": 0.21, "shortest and typical distance from an atom of the first element to the nearest of the second, Å": {"O–O": [2.68, 5.2], "O–Pt": [2.11, 2.14], "O–Si": [1.66, 1.67], "Pt–Pt": [2.63, 2.85], "Pt–Si": [2.29, 2.4], "Si–Si": [2.59, 2.82]}}, "the first cell": {"vectors, Å": [[5.621, 3.708, -11.98], [11.24, 7.266, 5.944], [5.593, -14.55, 0.073]], "atoms, Å": [["O", 11.11, -5.35, 2.51], ["O", 14.0, 3.59, 0.43], ["O", 16.83, 0.47, -3.42], ["O", 5.65, 3.67, -8.49], ["O", 16.88, -7.13, -8.41], ["O", 16.85, -3.68, -2.61], ["Si", 12.18, -9.55, -8.73], ["Si", 10.21, 6.61, -9.54], ["Si", 9.4, 4.45, -6.46], ["Si", 7.43, -11.9, 0.51], ["Si", 12.22, -6.21, -8.47], ["Si", 10.12, -8.07, 2.36], ["Si", 15.0, -6.45, -6.41], ["Si", 7.4, -8.27, 0.48], ["Si", 12.13, -2.65, -8.48], ["Si", 10.22, -3.99, 2.88], ["Si", 14.94, -2.72, -6.55], ["Si", 7.45, -4.67, 0.52], ["Si", 6.64, -2.67, -2.43], ["Si", 10.23, -0.84, -3.45], ["Si", 9.45, -2.77, -0.48], ["Si", 7.45, -0.93, -5.44], ["Si", 12.21, 0.98, -8.46], ["Si", 10.27, -0.68, 2.51], ["Si", 14.93, 0.87, -6.51], ["Si", 7.47, -0.98, 0.55], ["Si", 6.63, 0.9, -2.41], ["Si", 10.2, 2.72, -3.44], ["Si", 9.39, 0.89, -0.49], ["Si", 7.49, 2.67, -5.52], ["Si", 12.31, 4.69, -8.39], ["Si", 10.28, 2.87, 2.47], ["Si", 15.02, 4.53, -6.49], ["Si", 7.4, 2.71, 0.51], ["Si", 12.18, -10.02, -2.52], ["Si", 10.28, 6.4, -3.49], ["Si", 9.4, 4.52, -0.55], ["Si", 12.97, -8.27, -5.45], ["Si", 12.13, -9.47, 3.2], ["Si", 10.19, 6.36, 2.56], ["Si", 15.03, 8.1, -6.44], ["Si", 13.06, -8.21, 0.41], ["Si", 12.18, -6.28, -2.52], ["Si", 15.73, -4.41, -3.64], ["Si", 15.02, -6.45, -0.46], ["Si", 13.04, -4.66, -5.53], ["Si", 12.26, -6.03, 3.57], ["Si", 15.86, -4.56, 2.51], ["Si", 20.54, -2.78, -6.47], ["Si", 13.03, -4.63, 0.47], ["Si", 12.2, -2.64, -2.49], ["Si", 15.7, -0.78, -3.64], ["Si", 15.07, -2.86, -0.47], ["Si", 12.97, -1.04, -5.55], ["Si", 12.25, -2.41, 3.49], ["Si", 15.9, -0.88, 2.44], ["Si", 15.08, -2.74, 5.5], ["Si", 13.1, -1.05, 0.46], ["Si", 12.19, 0.98, -2.56], ["Si", 15.92, 3.1, -3.5], ["Si", 15.16, 0.79, -0.62], ["Si", 13.05, 2.68, -5.49], ["Si", 12.32, 1.16, 3.35], ["Si", 4.64, -4.45, -3.44], ["Si", 3.8, -6.37, -0.49], ["Si", 13.12, 2.22, 0.11], ["Si", 12.24, 4.54, -2.46], ["Si", 15.85, 6.54, -3.45], ["Si", 15.14, 4.39, -0.56], ["Si", 13.09, 6.32, -5.55], ["Si", 12.18, 4.68, 3.45], ["Si", 4.65, -0.92, -3.3], ["Si", 3.81, -2.69, -0.43], ["Si", 13.02, 6.3, 0.59], ["Si", 17.83, -6.4, -2.4], ["Si", 4.52, 2.92, -9.53], ["Si", 3.77, 0.77, -6.38], ["Si", 18.49, -4.57, -5.45], ["Si", 17.8, -6.31, 3.58], ["Si", 4.64, 2.72, -3.52], ["Si", 3.86, 0.96, -0.41], ["Si", 18.69, -4.61, 0.54], ["Si", 17.75, -2.29, -2.78], ["Si", 10.21, -8.05, -9.49], ["Si", 9.37, -10.16, -6.44], ["Si", 18.77, -0.83, -5.46], ["Si", 6.61, -9.9, -2.49], ["Si", 10.21, -8.15, -3.58], ["Si", 9.34, -10.02, -0.52], ["Si", 7.47, -8.29, -5.4], ["Si", 18.04, 0.84, -2.32], ["Si", 10.22, -4.41, -9.45], ["Si", 9.4, -6.38, -6.46], ["Si", 18.78, 2.74, -5.53], ["Si", 6.6, -6.26, -2.49], ["Si", 10.22, -4.48, -3.46], ["Si", 9.34, -6.41, -0.45], ["Si", 7.41, -4.57, -5.44], ["Si", 6.65, -2.62, -8.47], ["Si", 10.21, -0.78, -9.48], ["Si", 9.39, -2.73, -6.46], ["Si", 7.46, -0.86, -11.46], ["Si", 6.67, 0.98, -8.41], ["Si", 10.32, 2.88, -9.46], ["Si", 9.4, 0.87, -6.45], ["Si", 1.78, -0.94, 0.59], ["Pt", 5.62, 1.11, 1.26], ["Pt", 11.26, -7.97, -7.13], ["Pt", 8.48, 4.46, -10.11], ["Pt", 14.05, -8.3, -7.76], ["Pt", 11.19, -9.76, 0.93], ["Pt", 11.21, -4.39, -7.11], ["Pt", 8.4, -10.15, 1.86], ["Pt", 14.08, -4.7, -7.81], ["Pt", 11.34, -6.55, 0.75], ["Pt", 11.16, -0.8, -7.14], ["Pt", 8.26, -6.57, 1.86], ["Pt", 13.92, -0.98, -7.85], ["Pt", 11.15, -2.61, -4.8], ["Pt", 5.65, -0.84, -1.03], ["Pt", 8.39, -2.8, -4.12], ["Pt", 8.45, -0.99, -1.82], ["Pt", 11.17, -2.45, 1.18], ["Pt", 11.32, 2.85, -7.13], ["Pt", 8.37, -2.9, 1.83], ["Pt", 14.07, 2.67, -7.88], ["Pt", 11.15, 0.99, -4.83], ["Pt", 5.64, 2.79, -1.18], ["Pt", 8.4, 0.87, -4.11], ["Pt", 8.39, 2.68, -1.84], ["Pt", 11.21, 1.13, 1.11], ["Pt", 11.11, 6.17, -6.76], ["Pt", 8.4, 0.82, 1.83], ["Pt", 14.19, 6.27, -7.85], ["Pt", 11.17, 4.5, -4.68], ["Pt", 11.23, -8.15, -1.4], ["Pt", 8.39, 4.47, -4.17], ["Pt", 14.04, -8.26, -1.83], ["Pt", 11.13, 4.7, 1.15], ["Pt", 16.88, -4.09, -7.27], ["Pt", 8.38, 4.5, 1.76], ["Pt", 14.03, -8.43, 4.28], ["Pt", 16.77, -6.21, -4.74], ["Pt", 11.26, -4.4, -1.16], ["Pt", 13.98, -6.53, -4.13], ["Pt", 14.04, -4.67, -1.84], ["Pt", 16.76, -6.48, 1.33], ["Pt", 17.02, -0.29, -7.0], ["Pt", 13.99, -6.45, 1.88], ["Pt", 14.11, -4.64, 4.19], ["Pt", 16.8, -2.31, -5.07], ["Pt", 11.3, -0.74, -1.15], ["Pt", 13.95, -2.92, -4.19], ["Pt", 14.12, -1.1, -1.88], ["Pt", 16.83, -2.75, 1.21], ["Pt", 11.32, -0.45, 4.7], ["Pt", 13.99, -2.89, 1.85], ["Pt", 14.13, -0.98, 4.14], ["Pt", 16.71, 1.72, -5.14], ["Pt", 11.19, 2.82, -1.17], ["Pt", 13.91, 0.7, -4.3], ["Pt", 14.15, 2.43, -2.11], ["Pt", 5.58, -6.23, -4.79], ["Pt", 11.34, 2.92, 4.81], ["Pt", 14.07, 0.71, 1.77], ["Pt", 2.89, -4.56, -1.8], ["Pt", 16.82, 4.9, -4.85], ["Pt", 11.27, 6.38, -1.14], ["Pt", 13.98, 4.48, -4.17], ["Pt", 14.09, 6.17, -1.76], ["Pt", 5.62, -2.65, -4.78], ["Pt", 11.24, 6.48, 4.84], ["Pt", 14.14, 4.8, 2.19], ["Pt", 2.83, -0.8, -1.65], ["Pt", 16.81, 8.44, -4.78], ["Pt", 16.81, -4.82, -0.8], ["Pt", 13.99, 8.03, -4.14], ["Pt", 19.69, -4.77, -1.78], ["Pt", 5.58, 0.78, -4.64], ["Pt", 5.66, -11.61, -1.17], ["Pt", 2.75, 0.9, -4.1], ["Pt", 8.45, -11.88, -1.77], ["Pt", 11.16, -9.68, -10.98], ["Pt", 16.92, -0.94, -0.96], ["Pt", 19.61, -2.84, -4.16], ["Pt", 8.48, -8.3, -7.78], ["Pt", 11.18, -9.98, -4.85], ["Pt", 5.65, -8.03, -1.16], ["Pt", 8.43, -10.09, -4.07], ["Pt", 8.42, -8.23, -1.83], ["Pt", 11.27, -6.15, -10.8], ["Pt", 16.9, 2.83, -1.2], ["Pt", 8.53, -6.36, -10.07], ["Pt", 8.42, -4.58, -7.79], ["Pt", 11.19, -6.22, -4.84], ["Pt", 5.66, -4.42, -1.1], ["Pt", 8.38, -6.46, -4.14], ["Pt", 8.44, -4.63, -1.83], ["Pt", 5.54, -6.25, 1.17], ["Pt", 5.65, -0.82, -7.09], ["Pt", 8.42, -2.73, -10.12], ["Pt", 8.42, -0.94, -7.81], ["Pt", 5.61, -2.63, 1.21], ["Pt", 5.55, 2.39, -6.77], ["Pt", 8.4, 0.86, -10.1], ["Pt", 8.56, 2.61, -7.82]]}, "notes_on_the_results": {"doubts": ["Even with no defects, the shaken crystal's atoms ended 0.10 Å (rms) from the sites that another functional gave, so the host is unstable, or its structure depends on the functional. Its own distortion is in these values and in the perfect crystal's.", "In our other runs, in r²SCAN, this crystal distorted throughout a point defect's cell, so part of the value may come from the host's own distortion."]}, "run_times": ["relaxations with the learned potential PET-MAD, and not DFT, 5 runs (57 to 206 atoms): 53 to 108 s each on 4 vCPUs (AMD EPYC, Intel Xeon).", "PBEsol relaxation, in VASP, 6 runs (200 to 206 atoms): 512 to 7,167 s each on 32 vCPUs (AMD EPYC, Intel Xeon).", "r²SCAN single point with optical matrix elements, in VASP, 6 runs (200 to 206 atoms): 1,473 to 3,594 s each on 32 vCPUs (AMD EPYC, Intel Xeon).", "PBEsol single point with optical matrix elements, in VASP, 6 runs (200 to 206 atoms): 897 to 2,420 s each on 32 vCPUs (AMD EPYC, Intel Xeon).", "LDA single point with optical matrix elements, in VASP, 6 runs (200 to 206 atoms): 1,342 to 4,477 s each on 32 vCPUs (AMD EPYC, Intel Xeon)."]}